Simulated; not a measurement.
{"formula": "Tl2NiPt3Se6", "space_group": "P-3m1", "property": "effective masses", "method": {"name": "r²SCAN without spin–orbit coupling or phonons, as the bare bands' conductivity masses, averaged over each edge's carriers at 300 K", "program": "The DFT code and BoltzTraP2 26.3.1", "known_error": "Our tests don't cover masses that fail their checks, or that are from a gap under 0.1 eV."}, "notes": ["Carrier masses, by BoltzTraP2 on the DFT code's bands in r²SCAN without spin–orbit coupling, whose gap is 0.10 eV. They are averaged over the carriers in all of a band edge's valleys at 300 K, with one relaxation time. Below, k is in the reciprocal axes of the conventional cell. The figures in these notes are only a guide, and aren't given as values."], "caution": "Some of these results are doubtful; see the notes after them.", "structure": {"cell": {"a": 7.321, "c": 5.91}, "sites": [["Tl", "2d", "1/3", "2/3", 0.3567], ["Ni", "1a", 0, 0, 0], ["Pt", "3e", 0.5, 0, 0], ["Se", "6i", 0.1636, 0.8364, 0.7885]], "relaxed_in": "r²SCAN", "starting_structure": "a calculated one from the Open Quantum Materials Database"}, "values": {"electron_mass_mₑ": null, "hole_mass_mₑ": null}, "ground_state": {"method": "r²SCAN", "program": "dft", "energy_above_hull_meV_per_atom": 8, "magnetic_order": "none"}, "notes_on_the_results": {"notes": ["Electrons, whose edge lies at a point near k = (0, 0.4, 0.08): 0.32 mₑ in the ab plane and 0.15 along c, with a harmonic mean of 0.23. Their density-of-states mass, with all bands and valleys, is 0.93 mₑ. At the edge's own wavevector, the next band lies 0.47 eV higher. Among the states within 0.1 eV of the edge, that vertical distance falls to about 0.33 eV.", "Holes, whose edge lies at a point near k = (0, 0, 0.3): 0.46 mₑ in the ab plane and 0.14 along c, with a harmonic mean of 0.26. Their density-of-states mass, with all bands and valleys, is 0.55 mₑ. At the edge's own wavevector, the next band lies 1.53 eV lower. Among the states within 0.1 eV of the edge, that vertical distance falls to about 0.66 eV.", "With a gap under 0.1 eV the masses are unsure, since a slight error in the levels could close it, or change a light mass greatly.", "The remaining notes are on the crystal's structure and ground state.", "Without spin–orbit coupling, a narrow gap in r²SCAN of a compound of Sb, Te, Hg or Tl can be too wide as well as too narrow."]}, "run_times": {"this_property": ["r²SCAN single point with band energies, 2 runs (12 atoms, 150 k-points): 15 s (bands at 2 k-points) and 24 s (bands at 31 k-points) on 4 vCPUs (Intel Xeon).", "r²SCAN single point with band energies, 5 runs (12 atoms, 150 k-points): from 12 s (bands at 320 k-points) to 46 s (bands at 246 k-points) on 16 vCPUs, summing to 2.2 min.", "BoltzTraP2, band interpolation and Boltzmann transport (12 atoms, 3 bands, 688 irreducible k-points): 15 s on 4 vCPUs (AMD EPYC).", "Together these used 39 vCPU-minutes."]}}